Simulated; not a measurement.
{"formula": "Ti2AlC", "space_group": "P6_3/mmc", "property": "relaxed structure and ground state", "method": {"name": "OFR2", "program": "VASP 6.6.1", "in_general": "The crystal is relaxed with density functional theory in VASP, a plane-wave PAW code, using OFR2, a meta-GGA functional that takes the density's Laplacian in place of the orbitals' kinetic energy, with spin. DFT starts from a learned potential's guess (PET-MAD or PET-OMat) where that lies near the starting structure, and from the starting structure too where the guess goes far. A few collinear magnetic orders are tried wherever a moment survives, and the relaxation keeps the starting symmetry unless such an order lowers it. All this is at 0 K, for perfectly ordered crystals, without zero-point energy, spin–orbit coupling, a Hubbard U or long-range dispersion forces. VASP gives the energies, forces and stresses, and our own optimiser moves the atoms and the cell, with the stress corrected for the finite cutoff. In our tests 14 of 17 magnets with up to four atoms gave a result, for 4 to 38 core-hours each, and most larger ones hadn't after three hours on 16 CPUs. Its stress missed its energy's slope by enough to move the volumes of elemental H, Mn and Fe by 4 to 5%, and its forces on Zr were noisy by up to 0.08 eV/Å. Two elements that it doesn't take here converged in it to energies that seem too low by over 0.1 eV per atom, and a compound could do the same.", "caveats": ["In our tests this functional took one or more elements, which it isn't run on, to energies that seem too low by over 0.1 eV per atom. A compound could do the same."]}, "structure": {"cell": {"a": 3.048, "c": 13.642}, "sites": [["Ti", "4f", "1/3", "2/3", 0.5841], ["Al", "2c", "1/3", "2/3", 0.25], ["C", "2a", 0, 0, 0]], "relaxed_in": "OFR2", "starting_structure": "a calculated one from the Materials Project", "before_relaxation": {"space_group": "P6_3/mmc", "cell": {"a": 3.057, "c": 13.686}, "sites": [["Ti", "4f", "1/3", "2/3", 0.584], ["Al", "2c", "1/3", "2/3", 0.25], ["C", "2a", 0, 0, 0]]}}, "values": {"volume_Å3_per_atom": 13.72, "density_g_per_cm3": 4.08, "formation_energy_eV_per_atom": -0.799, "band_gap_eV": 0.0, "magnetic_order": "none"}, "notes_on_the_results": {"notes": ["Relaxed Ti₂AlC: space group P6_3/mmc, 8 atoms in the primitive cell, 13.72 Å³ per atom, 4.08 g/cm³", "Neighbours: Ti has 3 C at 2.10 Å, 3 Al at 2.87 Å and 9 Ti (3 at 2.89 and 6 at 3.05 Å). Al has 6 Ti at 2.87 Å and 6 Al at 3.05 Å [anticuboctahedron]. C has 6 Ti at 2.10 Å [CTi₆ octahedron, angles 87 to 93°].", "Formation energy: −0.799 eV per atom, from hcp Ti (space group P6_3/mmc), fcc Al (space group Fm-3m) and graphite (space group P6_3/mmc).", "Magnetism: no moments. No lower state came from starting with parallel spins.", "Band gap (OFR2): none, so it is a metal. The density of states at the Fermi level, averaged over about 0.1 eV, is 0.33 per eV per atom."]}, "run_times": {"this_calculation": ["VASP, OFR2 single point, 4 runs (8 atoms): from 2.0 min (363 k-points, light settings) to 4.8 min (507 k-points) on 4 vCPUs (AMD EPYC), summing to 14 min.", "The learned potential PET-OMat, finite-difference Hessian to precondition DFT's relaxation (8 atoms): 8 s on 4 vCPUs (AMD EPYC).", "VASP, OFR2 relaxation (8 atoms, 300 k-points, 3 steps): 3.4 min on 16 vCPUs (AMD EPYC).", "VASP, OFR2 single point with band energies (8 atoms, 507 k-points, bands at 114 k-points): 2.4 min on 16 vCPUs (AMD EPYC).", "Together these used 2.5 vCPU-hours."]}}